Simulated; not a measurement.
{"formula": "HfPtSn", "space_group": "F-43m", "property": "relaxed structure and ground state", "method": {"name": "PBE", "program": "VASP 6.6.1", "in_general": "The crystal is relaxed with density functional theory in VASP, a plane-wave PAW code, using PBE, a GGA functional, with spin. DFT starts from a learned potential's guess (PET-MAD or PET-OMat) where that lies near the starting structure, and from the starting structure too where the guess goes far. A few collinear magnetic orders are tried wherever a moment survives, and the relaxation keeps the starting symmetry unless such an order lowers it. All this is at 0 K, for perfectly ordered crystals, without zero-point energy, spin–orbit coupling, a Hubbard U or long-range dispersion forces. VASP gives the energies, forces and stresses, and our own optimiser moves the atoms and the cell, with the stress corrected for the finite cutoff."}, "structure": {"cell": {"a": 6.383}, "sites": [["Hf", "4a", 0, 0, 0], ["Pt", "4c", 0.25, 0.25, 0.25], ["Sn", "4b", 0.5, 0.5, 0.5]], "relaxed_in": "PBE", "starting_structure": "a calculated one from the Open Quantum Materials Database", "before_relaxation": {"space_group": "F-43m", "cell": {"a": 6.37}, "sites": [["Hf", "4a", 0, 0, 0], ["Pt", "4c", 0.25, 0.25, 0.25], ["Sn", "4b", 0.5, 0.5, 0.5]]}}, "values": {"volume_Å3_per_atom": 21.67, "density_g_per_cm3": 12.57, "formation_energy_eV_per_atom": -0.964, "band_gap_eV": 0.88, "least_direct_gap_eV": 1.85, "magnetic_order": "none"}, "notes_on_the_results": {"notes": ["Relaxed HfPtSn: space group F-43m, 3 atoms in the primitive cell, 21.67 Å³ per atom, 12.57 g/cm³", "Neighbours: Hf has 4 Pt at 2.76 Å and 6 Sn at 3.19 Å. Pt has 4 Hf at 2.76 Å and 4 Sn at 2.76 Å. Sn has 4 Pt at 2.76 Å and 6 Hf at 3.19 Å.", "Formation energy: −0.964 eV per atom, from hcp Hf (space group P6_3/mmc), fcc Pt (space group Fm-3m) and grey Sn (space group Fd-3m).", "Magnetism: no moments survive from a start with parallel spins.", "Band gap (PBE): 0.88 eV, indirect, from Γ to X. The least direct gap is 1.85 eV, at X."]}, "run_times": {"this_calculation": ["The learned potential PET-MAD, first guess at the structure, which DFT may not use (3 atoms): 14 s on 4 vCPUs (AMD EPYC).", "VASP, PBE single point, 3 runs (3 atoms): from 11 s (4×4×4 k-mesh, spin-polarised, light settings) to 14 s (7×7×7 k-mesh) on 16 vCPUs (AMD EPYC), summing to 38 s.", "The learned potential PET-OMat, finite-difference Hessian to precondition DFT's relaxation (3 atoms): 10 s on 4 vCPUs (AMD EPYC).", "VASP, PBE relaxation (3 atoms, 5×5×5 k-mesh, 2 steps): 17 s on 16 vCPUs (AMD EPYC).", "VASP, PBE single point with band energies (3 atoms, 7×7×7 k-mesh, bands at 118 k-points): 31 s on 16 vCPUs (AMD EPYC).", "Together these used 25 vCPU-minutes."]}}